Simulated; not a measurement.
{"formula": "C17H16O", "space_group": "P2_1", "property": "band gap", "method": {"name": "HSE06, without phonons or spin–orbit coupling, but for the values that name the coupling", "program": "dft", "known_error": "In our tests on crystals of molecules or rare-gas atoms, HSE06's gap was 2 to 4.6 eV narrower than our G₀W₀'s and 3.8 narrower than one measured band gap, though 0.3 above one edge of absorption."}, "notes": ["Coordinates of k are in the reciprocal axes of the conventional cell."], "values": {"band_gap_eV": 4.14, "gap_type": "indirect, but nearly direct", "valence_top_at": "zone-boundary point k = (0.5, 0, 0)", "conduction_bottom_at": "zone-boundary point k = (0, 0, 0.5)", "least_direct_gap_eV": 4.16, "least_direct_gap_at": "zone-boundary point k = (0, 0, 0.5)", "band_gap_with_spin_orbit_eV": 4.14}, "structure": {"cell": {"a": 5.998, "b": 7.289, "c": 13.324, "beta": 95.98}, "sites": [["C", "2a", 0.0177, 0, 0.4274], ["C", "2a", 0.076, 0.7451, 0.2508], ["C", "2a", 0.0766, 0.8375, 0.0281], ["C", "2a", 0.1206, 0.8354, 0.9276], ["C", "2a", 0.1438, 0.2871, 0.7082], ["C", "2a", 0.1638, 0.3991, 0.6299], ["C", "2a", 0.1824, 0.9154, 0.2101], ["C", "2a", 0.215, 0.0801, 0.3775], ["C", "2a", 0.2271, 0.9149, 0.1036], ["C", "2a", 0.2411, 0.8174, 0.7304], ["C", "2a", 0.2409, 0.0606, 0.2702], ["C", "2a", 0.2417, 0.6579, 0.3299], ["C", "2a", 0.2517, 0.9191, 0.4519], ["C", "2a", 0.3142, 0.7374, 0.4179], ["C", "2a", 0.3206, 0.9102, 0.9013], ["C", "2a", 0.4252, 0.9916, 0.0744], ["C", "2a", 0.4719, 0.9904, 0.9751], ["H", "2a", 0.0005, 0.7727, 0.8717], ["H", "2a", 0.0325, 0.5848, 0.5121], ["H", "2a", 0.0438, 0.6478, 0.1889], ["H", "2a", 0.0801, 0.2783, 0.9532], ["H", "2a", 0.0858, 0.8946, 0.712], ["H", "2a", 0.201, 0.6781, 0.7529], ["H", "2a", 0.2939, 0.2233, 0.7454], ["H", "2a", 0.2704, 0.2112, 0.4098], ["H", "2a", 0.3307, 0.4223, 0.6075], ["H", "2a", 0.3083, 0.5244, 0.3122], ["H", "2a", 0.3152, 0.1783, 0.2361], ["H", "2a", 0.3325, 0.8108, 0.6641], ["H", "2a", 0.3286, 0.9586, 0.5259], ["H", "2a", 0.3725, 0.5468, 0.0461], ["H", "2a", 0.4337, 0.6636, 0.4697], ["H", "2a", 0.4519, 0.5473, 0.8683], ["O", "2a", 0.3857, 0.907, 0.8063]], "relaxed_in": "r²SCAN+rVV10", "starting_structure": "a measured one from the Crystallography Open Database"}, "ground_state": {"method": "r²SCAN+rVV10", "program": "dft", "energy_above_hull_meV_per_atom": 230, "band_gap_eV": 3.35, "magnetic_order": "none"}, "notes_on_the_results": {"notes": ["Spin–orbit coupling doesn't change the gap in r²SCAN on this structure, and so is taken not to change HSE06's.", "The remaining notes are on the crystal's structure and ground state.", "Its volume ends 5% smaller than in the measured structure from which it began. The calculation leaves out thermal and zero-point expansion."]}, "run_times": {"this_property": ["HSE06 single point with band energies (68 atoms, 18 k-points, bands at 8 k-points): 34 s on 32 vCPUs (AMD EPYC).", "r²SCAN single point, 2 runs (68 atoms): 9 s (16 k-points) and 25 s (72 k-points) on 16 vCPUs (AMD EPYC).", "r²SCAN single point with band energies, 2 runs (68 atoms, 16 k-points): 28 s (bands at 43 k-points) and 34 s (bands at 57 k-points) on 16 vCPUs (AMD EPYC).", "r²SCAN+SOC single point with band energies (68 atoms, 16 k-points, with a search for the band edges over many further k-points): 2.5 min on 16 vCPUs (AMD EPYC).", "Together these used 84 vCPU-minutes.", "Of these, the runs added for a study of the band edges with spin–orbit coupling (methods run: r²SCAN, r²SCAN+SOC) used 66 vCPU-minutes.", "A calculation may also rest on runs that weren't added for it."]}}